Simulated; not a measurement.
{"formula": "Mg5PdAu2Sn2", "space_group": "P4/mbm", "property": "relaxed structure and formation energy", "method": {"name": "r²SCAN", "program": "dft", "known_error": "On alloys and other crystals with few anions or none in our tests, it missed measured formation enthalpies by 0.05 eV per atom and volumes by 1.5% on average. Its competing phases and elements may have used any of our builds. Put on one zero, their energies agreed within 0.13 meV per atom in nine of ten, but about one magnetic run in fifty ended in another state."}, "notes": ["A learned potential took the relaxation's first steps, and DFT finished it. No distortion of lower symmetry was looked for, except any that an order of spins or orbitals brings, so the crystal may be unstable against one.", "The values with spin–orbit coupling rest on a further run, with no atom moved. All the others leave it out.", "The hull is built from a list of measured and predicted phases of these elements, in the same method. Most of those were relaxed by a learned potential and then loosely by DFT, which in a few left the potential's cell as it was.", "In our tests the cohesive energies of 22 transition metals missed by 0.4 eV per atom on average, and a compound carries its elements' errors in proportion.", "The states at the Fermi level are averaged over about 0.1 eV.", "A label such as Mg1 counts that element's sites, in the structure's order.", "Our list of phases has no other structure of this formula, so none was compared.", "r²SCAN puts grey tin, the reference for Sn, about 0.1 eV per atom too far below white tin, the metal (against the real difference in Mehl et al., arXiv:2010.07168). So a metal's formation energy can be about 0.1 eV too high for each Sn atom, as our fit to measured intermetallics also finds, with a wide scatter. That changes its energy above the hull only where elemental Sn is a competing phase."], "values": {"formation_energy_eV_per_atom": -0.384, "energy_above_hull_meV_per_atom": 110, "cohesive_energy_eV_per_atom": 2.99, "band_gap_eV": 0.0, "states_at_fermi_level_per_eV_per_atom": 0.3, "unenhanced_sommerfeld_coefficient_mJ_per_K2_per_mol_of_atoms": 0.71, "density_g_per_cm3": 7.03, "volume_Å3_per_atom": 20.3, "magnetic_order": "none", "formation_energy_with_spin_orbit_eV_per_atom": -0.39, "band_gap_with_spin_orbit_eV": 0.0, "states_at_fermi_level_with_spin_orbit_per_eV_per_atom": 0.3, "dimensions_of_bonding": 3, "is_polar": false, "nearest_neighbours_Å": {"Mg–Au": 2.71, "Mg–Pd": 2.73, "Au–Sn": 2.86}, "neighbours": {"Mg1": "4 Au at 2.71 Å, 2 Mg at 3.12 Å and 4 Sn at 3.38 Å", "Mg2": "2 Pd at 2.73 Å, 2 Au at 2.75 Å, 5 Mg (2 at 3.12, 2 at 3.17 and 1 at 3.51 Å) and 4 Sn (2 at 3.24 and 2 at 3.57 Å)", "Pd": "8 Mg at 2.73 Å and 2 Pd at 3.12 Å", "Au": "6 Mg (2 at 2.71 and 4 at 2.75 Å), 1 Sn at 2.86 Å and 2 Au at 3.12 Å", "Sn": "1 Au at 2.86 Å, 2 Sn at 3.12 Å and 10 Mg (4 at 3.24, 2 at 3.38 and 4 at 3.57 Å)"}, "lowest_mixture_of_other_formulas": [{"formula": "Mg4PdAu2", "space_group": "R-3m", "share_of_atoms": 0.385, "formation_energy_eV_per_atom": -0.615, "structure_is_from": "Alexandria"}, {"formula": "MgAuSn", "space_group": "F-43m", "share_of_atoms": 0.27, "formation_energy_eV_per_atom": -0.473, "structure_is_from": "the Materials Project"}, {"formula": "Mg2Sn", "space_group": "Fm-3m", "share_of_atoms": 0.24, "formation_energy_eV_per_atom": -0.26, "structure_is_from": "the Materials Project"}, {"formula": "Mg2Pd3Sn2", "space_group": "R3m", "share_of_atoms": 0.105, "formation_energy_eV_per_atom": -0.64, "structure_is_from": "OQMD"}], "energy_above_that_mixture_meV_per_atom": 110}, "structure": {"cell": {"a": 11.402, "c": 3.122}, "sites": [["Mg", "2c", 0, 0.5, 0.5], ["Mg", "8j", 0.0327, 0.1942, 0.5], ["Pd", "2a", 0, 0, 0], ["Au", "4g", 0.3627, 0.8627, 0], ["Sn", "4g", 0.1857, 0.6857, 0]], "relaxed_in": "r²SCAN", "before_relaxation": {"source": "a calculated one from the Alexandria database", "space_group": "P4/mbm", "cell": {"a": 11.411, "c": 3.195}, "sites": [["Mg", "2c", 0, 0.5, 0.5], ["Mg", "8j", 0.0361, 0.1937, 0.5], ["Pd", "2a", 0, 0, 0], ["Au", "4g", 0.363, 0.863, 0], ["Sn", "4g", 0.1825, 0.6825, 0]]}}, "notes_on_the_results": {"notes": ["The formation energy is relative to hcp Mg, fcc Pd (ferromagnetic in r²SCAN, unlike the real metal; the moments lower that metal by about 10 meV per Pd atom), fcc Au and grey Sn.", "No lower state came from starting with parallel or opposed spins."]}, "run_times": {"relaxation_and_ground_state": ["The learned potential PET-MAD, first guess at the structure, which DFT may not use (20 atoms): 10 s on 4 vCPUs (Intel Xeon).", "r²SCAN single point, 3 runs (20 atoms): from 17 s (20 k-points, spin-polarised) to 27 s (108 k-points, light settings) on 4 vCPUs, summing to 64 s.", "r²SCAN single point, 9 runs: from 13 s to 49 s (both of those: 40 atoms, 54 k-points, spin-polarised, light settings) on 16 vCPUs, summing to 3.5 min.", "r²SCAN relaxation (20 atoms, 108 k-points, 8 steps): 37 s on 16 vCPUs (Intel Xeon).", "r²SCAN single point with band energies (20 atoms, 112 k-points, bands at 83 k-points): 33 s on 16 vCPUs (Intel Xeon).", "r²SCAN single point with density of states (20 atoms, 81 k-points, 648-point k-mesh for the density of states): 29 s on 16 vCPUs (Intel Xeon).", "r²SCAN+SOC single point with density of states (20 atoms, 81 k-points, 648-point k-mesh for the density of states): 32 s on 16 vCPUs (AMD EPYC).", "Together these used 96 vCPU-minutes."]}}